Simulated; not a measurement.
{"formula": "AuSeO3", "space_group": "P-1", "property": "electric field gradients and quadrupole couplings", "method": {"name": "r²SCAN+rVV10", "program": "our DFT code", "known_error": "These runs use's own PAW data, which differ from the ground state's."}, "notes": ["The gradients are for atoms at rest. Vzz is the tensor's principal value of largest size. A coupling is the size of eQVzz/h, for the isotope's tabulated quadrupole moment Q (Stone, IAEA, INDC(NDS)-0833, 2021). A site's number counts its element's sites in the structure's order.", "Spin–orbit coupling is left out, which can move the gradients at and beside Au. In our tests it moved some heavy elements' by next to nothing, and Bi's in Bi₂Se₃ by over half."], "caution": "Some of these results are doubtful; see the notes after them.", "values": {"sites": {"Au1": {"Vzz_1e21_V_per_m2": -31.6, "asymmetry": 0.27, "Vzz_axis": "towards a neighbouring O", "isotope": "197Au", "quadrupole_coupling_size_MHz": 418, "highest_NQR_line_MHz": 212}, "Au2": {"Vzz_1e21_V_per_m2": -12.9, "asymmetry": 0.56, "Vzz_axis": "at 79° to its shortest bond (to O)", "isotope": "197Au", "quadrupole_coupling_size_MHz": 170, "highest_NQR_line_MHz": 89.3}, "Se": {"Vzz_1e21_V_per_m2": -36.3, "asymmetry": 0.05}, "O1": {"Vzz_1e21_V_per_m2": 14.5, "asymmetry": 0.45, "isotope": "17O", "quadrupole_coupling_size_MHz": 8.98, "highest_NQR_line_MHz": 2.6}, "O2": {"Vzz_1e21_V_per_m2": 15.3, "asymmetry": 0.93, "isotope": "17O", "quadrupole_coupling_size_MHz": 9.48, "highest_NQR_line_MHz": 2.54}, "O3": {"Vzz_1e21_V_per_m2": 15.8, "asymmetry": 0.61, "isotope": "17O", "quadrupole_coupling_size_MHz": 9.76, "highest_NQR_line_MHz": 2.75}}}, "structure": {"cell": {"a": 4.79, "b": 5.74, "c": 6.713, "alpha": 106.17, "beta": 94.4, "gamma": 111.46}, "sites": [["Au", "1a", 0, 0, 0], ["Au", "1e", 0.5, 0.5, 0], ["Se", "2i", 0.1206, 0.7297, 0.3563], ["O", "2i", 0.1236, 0.9951, 0.2928], ["O", "2i", 0.168, 0.5441, 0.8304], ["O", "2i", 0.4398, 0.6863, 0.2819]], "relaxed_in": "r²SCAN+rVV10", "starting_structure": "a calculated one from the Alexandria database"}, "ground_state": {"method": "r²SCAN+rVV10", "program": "our DFT code", "energy_above_hull_meV_per_atom": 68, "magnetic_order": "none"}, "repeats": [{"of": "a calculation of field gradients", "report": ["Electric field gradients at Au, by VASP in r²SCAN+rVV10, for the crystal at rest. Vzz is the tensor's principal value of largest size, in 10²¹ V/m², and η its asymmetry. C_Q is the size of eQVzz/h, for ¹⁹⁷Au, which has spin 3/2 and Q = +547 mb. Every atom is held where it was in our DFT code's calculation of the field gradients.", "Au1: Vzz = −47.2 towards a neighbouring O and η = 0.08, so ¹⁹⁷Au has C_Q = 625 MHz and its NQR line at 313 MHz.", "Au2: Vzz = +10.6 at 77° to its shortest bond (to O) and η = 0.82, so ¹⁹⁷Au has C_Q = 140 MHz and its NQR line at 77.4 MHz.", "Of these sites Au1 counts, since its gradient is the largest.", "Vzz at other sites: Se −35.3, O1 +14.9, O2 +15.7 (with η = 0.93, so of unsure sign), O3 +16.2.", "Spin–orbit coupling is left out, which can move the gradients at and beside Au.", "The number of sites follows from the structure, which the repeat holds, so it isn't checked.", "In our repeats of about 150 crystals, VASP's gradients of over 10²¹ V/m² at Os to Hg differed in size from those of our DFT code by a median 19%, and were the larger four times in five."]}], "notes_on_the_results": {"notes": ["By Löwdin's projections in our DFT code, Au1's d orbitals hold 9.57 electrons, and dxy + dx²−y² − (dxz + dyz)/2 − dz² is +0.36, with z along the axis of Vzz; Au2's d orbitals hold 9.00 electrons, and dxy + dx²−y² − (dxz + dyz)/2 − dz² is −0.65, with z along the axis of Vzz. These counts move charge from anions to cations, so they compare only between sites with like neighbours, and to about 0.03 electron. A positive imbalance makes Vzz more positive, but uneven p orbitals, which aren't counted, often outweigh it.", "The gradient at Au1 and Au2 is less sure than the known error says. Those of linear gold(I) were 11 to 38% too small, and those of square-planar gold(III) up to 1.9 mm/s off, most of all where the measured one is near zero.", "Where the asymmetry is near 1, Vzz's sign and axis say little.", "The remaining notes are on the crystal's structure and ground state.", "Another structure of this formula, one from Alexandria in space group P-1 too but with its atoms arranged differently, lies 35 meV per atom below the crystal.", "In r²SCAN+rVV10, a gap as narrow as this crystal's is often half the real one, or less."]}, "run_times": {"this_property": ["Our DFT code, r²SCAN+rVV10 single point with electric field gradients (10 atoms, 280 k-points): 50 s on 4 vCPUs (Intel Xeon).", "Our DFT code, r²SCAN+rVV10 single point (10 atoms, 280 k-points): 13 s on 16 vCPUs (AMD EPYC).", "Together these used 6.8 vCPU-minutes."]}}